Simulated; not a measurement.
{"formula": "BeZnSn2As4", "space_group": "I-4", "property": "piezoelectric response", "method": {"name": "r²SCAN, from the Berry phases and stresses of strained cells, the Born charges and the vibrations at Γ, at 0 K", "program": "dft", "known_error": "In our tests of r²SCAN on three crystals like wurtzite, d₃₃ was 2 to 20% from the measured one, and a soft crystal's coefficients, or those whose electrons' and atoms' parts largely cancel, can be much further off."}, "notes": ["The coefficients are the independent ones of one domain, in Voigt's notation, with x along a and y in the plane of a and b. e is for a held strain, and d for a free crystal.", "The values leave out spin–orbit coupling.", "The remaining notes are on the crystal's structure and ground state.", "With spin–orbit coupling a gap in r²SCAN is usually too narrow, so it needn't be nearer the real one than the gap without."], "caution": "Some of these results are doubtful; see the notes after them.", "structure": {"cell": {"a": 5.73, "c": 11.554}, "sites": [["Be", "2a", 0, 0, 0], ["Zn", "2c", 0, 0.5, 0.25], ["Sn", "2b", 0, 0, 0.5], ["Sn", "2d", 0, 0.5, 0.75], ["As", "8g", 0.2119, 0.2363, 0.1197]], "relaxed_in": "r²SCAN", "starting_structure": "a calculated one from the Open Quantum Materials Database"}, "values": {"largest_longitudinal_e_C_per_m2": 0.09, "largest_longitudinal_d_pC_per_N": 0.9, "largest_shear_d_pC_per_N": 1.6, "size_of_hydrostatic_d_pC_per_N": 0.0, "largest_longitudinal_g_mV_m_per_N": 6.9, "largest_thickness_coupling_k2_percent": 0.0, "largest_shear_thickness_coupling_k2_percent": 0.1, "largest_clamped_film_e31f_C_per_m2": 0.08, "largest_harvesting_figure_GPa": 0.1, "e_C_per_m2": {"e14": -0.08, "e15": 0.02, "e31": 0.01, "e36": -0.07}, "d_pC_per_N": {"d14": -1.6, "d15": 0.3, "d31": 0.3, "d36": -1.3}, "elastic_constants_GPa": {"C11": 102, "C12": 47.3, "C13": 46.0, "C33": 105, "C44": 51.5, "C66": 52.6, "C16": 0.2}}, "ground_state": {"method": "r²SCAN", "program": "dft", "energy_above_hull_meV_per_atom": 5, "magnetic_order": "none"}, "notes_on_the_results": {"notes": ["The longitudinal e is largest in size along (x, y, z) = (0.52, 0.63, 0.58), at −0.09 C/m². Of that, −0.68 comes from the electrons with the atoms held, and +0.59 from the atoms' shifts.", "A plate's most nearly longitudinal thickness vibration has a coupling k² of under 0.1%, however the plate is cut. A shear thickness vibration's k² is up to 0.1%, with the normal along (x, y, z) = (0.64, 0.77, 0.00).", "In a film that its substrate holds in the plane, the transverse coefficient e₃₁,f, which is the charge on its faces for a stretch in the plane, is up to 0.08 C/m² in size, with the film's normal along (x, y, z) = (−0.06, 1.00, 0.07). The harvesting figure e₃₁,f²/ε is up to 0.1 GPa, with the normal along (x, y, z) = (−0.06, 1.00, 0.07), where the film's relative permittivity is 14.4.", "In size, the largest longitudinal d is 0.9 pC/N, along (x, y, z) = (0.50, 0.65, 0.58). The largest voltage coefficient g of a plate with electrodes on its faces, which is d over the free crystal's permittivity, both along its normal, is 6.9 mV m/N, along (x, y, z) = (0.50, 0.65, 0.58). The largest shear coefficient of any cut is 1.6 pC/N in size, with the field along (x, y, z) = (0.64, 0.77, 0.00), and the shear in a plane that contains the field. The crystal isn't polar, so an equal pressure on all sides gives no polarisation.", "No total e here reaches 0.1 C/m², and two programs' values can differ by 0.02 C/m², so e and the figures that follow from it are rough.", "The remaining notes are on the crystal's structure and ground state.", "At its size, the gap in r²SCAN is typically 20 to 40% too narrow, by our tests, and can be under half the real one."]}, "run_times": {"this_property": ["r²SCAN DFPT Γ-point phonons, permittivity and Born charges with their ground state (8 atoms, 200 k-points, 2,240-point k-mesh for the field's response in a reduced basis): 8.4 min on 32 vCPUs (AMD EPYC).", "r²SCAN single point with Berry-phase polarisation (8 atoms, 8×8×8 k-mesh): 2.0 min on 4 vCPUs (Intel Xeon).", "r²SCAN single point with Berry-phase polarisation, 4 runs (8 atoms, 8×8×8 k-mesh): 35 to 88 s each on 16 vCPUs, summing to 4.5 min.", "Together these used 5.8 vCPU-hours."]}}